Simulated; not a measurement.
{"formula": "AuZnIn2", "space_group": "Amm2", "property": "electric field gradients and quadrupole couplings", "method": {"name": "r²SCAN", "program": "dft", "known_error": "These runs use's own PAW data, which differ from the ground state's."}, "notes": ["The gradients are for atoms at rest. Vzz is the tensor's principal value of largest size. A coupling is the size of eQVzz/h, for the isotope's tabulated quadrupole moment Q (Stone, IAEA, INDC(NDS)-0833, 2021). A site's number counts its element's sites in the structure's order.", "Spin–orbit coupling is left out, which can move the gradients at and beside Au and In. In our tests it moved some heavy elements' by next to nothing, and Bi's in Bi₂Se₃ by over half.", "At Zn, In1 and In2, a coarser mesh of k-points may change the gradient by up to a quarter, or by 0.04 × 10²¹ V/m² where it is small."], "values": {"sites": {"Au": {"Vzz_1e21_V_per_m2": 13.7, "asymmetry": 0.25, "Vzz_axis": "along b", "isotope": "197Au", "quadrupole_coupling_size_MHz": 181, "highest_NQR_line_MHz": 91.2}, "Zn": {"Vzz_1e21_V_per_m2": 4.78, "asymmetry": 0.02, "isotope": "67Zn", "quadrupole_coupling_size_MHz": 14.1, "highest_NQR_line_MHz": 4.23}, "In1": {"Vzz_1e21_V_per_m2": -7.57, "asymmetry": 0.13, "isotope": "115In", "quadrupole_coupling_size_MHz": 141, "highest_NQR_line_MHz": 23.5}, "In2": {"Vzz_1e21_V_per_m2": -5.11, "asymmetry": 0.39, "isotope": "115In", "quadrupole_coupling_size_MHz": 95.4, "highest_NQR_line_MHz": 15.7}}}, "structure": {"cell": {"a": 4.263, "b": 3.893, "c": 10.016}, "sites": [["Au", "2a", 0, 0, 0], ["Zn", "2b", 0.5, 0, 0.155], ["In", "2a", 0, 0, 0.7207], ["In", "2b", 0.5, 0, 0.4268]], "relaxed_in": "r²SCAN", "starting_structure": "a calculated one from the Alexandria database"}, "ground_state": {"method": "r²SCAN", "program": "dft", "energy_above_hull_meV_per_atom": 92, "magnetic_order": "none"}, "notes_on_the_results": {"notes": ["By Löwdin's projections in the DFT code, Au's d orbitals hold 9.64 electrons, and dxy + dx²−y² − (dxz + dyz)/2 − dz² is −0.02, with z along the axis of Vzz. These counts move charge from anions to cations, so they compare only between sites with like neighbours, and to about 0.03 electron. A positive imbalance makes Vzz more positive, but uneven p orbitals, which aren't counted, often outweigh it.", "The gradient at Au is less sure than the known error says. Those of linear gold(I) were 11 to 38% too small, and those of square-planar gold(III) up to 1.9 mm/s off, most of all where the measured one is near zero.", "The remaining notes are on the crystal's structure and ground state.", "The crystal's relaxation began in space group Pm with 4 atoms in the primitive cell, and ended within 0.03 Å of the higher symmetry of space group Amm2."]}, "run_times": {"this_property": ["r²SCAN single point with electric field gradients (4 atoms, 12,276 k-points): 2.3 min on 16 vCPUs (Intel Xeon).", "r²SCAN single point with electric field gradients on a coarser k-mesh as a check (4 atoms, 4,620 k-points): 71 s on 4 vCPUs (Intel Xeon).", "r²SCAN single point (4 atoms, 2,574 k-points): 30 s on 16 vCPUs (Intel Xeon).", "Together these used 49 vCPU-minutes."]}}